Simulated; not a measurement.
{"formula": "Al2Se2S", "space_group": "I4_1md", "property": "effective masses", "method": {"name": "r²SCAN+rVV10 without spin–orbit coupling or phonons, as the bare bands' conductivity masses, averaged over each edge's carriers at 300 K", "program": "The DFT code and BoltzTraP2 26.3.1", "known_error": "In our tests against HSE06 with spin–orbit coupling, r²SCAN's mean masses were 8% off for the electrons of 12 semiconductors and 13% off for the holes of nine, which were mostly too light."}, "notes": ["A carrier's mass is the harmonic mean over directions.", "The distance to the next band is the least at one k-point, among the states within 0.1 eV of the edge.", "Spin–orbit coupling splits a degenerate valence top, and can make the holes' density-of-states mass lighter.", "The remaining notes are on the crystal's structure and ground state.", "The gap in r²SCAN+rVV10 is typically 20 to 30% too narrow, by our tests."], "structure": {"cell": {"a": 6.949, "c": 11.098}, "sites": [["Al", "8b", 0, 0.234, 0], ["Se", "8b", 0, 0.244, 0.2166], ["S", "4a", 0, 0, 0.6409]], "relaxed_in": "r²SCAN+rVV10", "starting_structure": "a calculated one from the Open Quantum Materials Database"}, "values": {"electron_mass_mₑ": 0.41, "electron_masses_by_direction_mₑ": {"in the ab plane": 0.37, "along c": 0.52}, "electron_density_of_states_mass_mₑ": 0.4, "effective_density_of_conduction_states_at_300_K_per_cm3": 6.4e+18, "conduction_bottom_at": "Γ", "distance_to_the_next_conduction_band_eV": 0.52, "hole_mass_mₑ": 0.67, "hole_masses_by_direction_mₑ": {"in the ab plane": 0.46, "along c": 8.3}, "hole_density_of_states_mass_mₑ": 2.8, "effective_density_of_valence_states_at_300_K_per_cm3": 1.2e+20, "valence_top_at": "Γ", "distance_to_the_next_valence_band_eV": 0.0}, "ground_state": {"method": "r²SCAN+rVV10", "program": "dft", "energy_above_hull_meV_per_atom": 64, "magnetic_order": "none"}, "notes_on_the_results": {"notes": ["Two bands meet at the valence top, to within 5 meV."]}, "run_times": {"this_property": ["r²SCAN+rVV10 single point with band energies, 2 runs (10 atoms, 32 k-points): 7 s (bands at 1 k-point) and 14 s (bands at 27 k-points) on 4 vCPUs (AMD EPYC).", "r²SCAN+rVV10 single point with band energies, 5 runs (10 atoms, 32 k-points): from 13 s (bands at 255 k-points) to 19 s (bands at 320 k-points) on 16 vCPUs (AMD EPYC), summing to 83 s.", "BoltzTraP2, band interpolation and Boltzmann transport (10 atoms, 3 bands, 619 irreducible k-points): 19 s on 4 vCPUs (AMD EPYC).", "Together these used 25 vCPU-minutes."]}}